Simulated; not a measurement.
{"formula": "La6Mg3Zn", "space_group": "P2_1/m", "property": "Bader charges", "method": {"name": "r²SCAN, with Bader's analysis of the density", "program": "our DFT code", "known_error": "In our tests on over 100 crystals, our DFT code's and VASP's mean charges of an element differed by 0.01 e in the median, and by about 0.3 e at most, in perchlorates, where our DFT code's match a calculation with all the electrons."}, "notes": ["Sites are numbered by element in the order of the structure's list, and are given only where an element's atoms differ by 0.05 e or more.", "A Bader charge is not an oxidation state: in a salt it's usually smaller, and in an alloy it also counts how the atoms share the space.", "Our own script averages the atoms' charges, and gives any maximum of the density on a bond between two like atoms of a non-metal or metalloid to those atoms.", "Electrons between the atoms, as in an electride, count as an atom's unless the density has a maximum there."], "caution": "The crystal's structure or ground state is in some doubt; see the notes after the results.", "structure": {"cell": {"a": 9.607, "b": 5.576, "c": 12.431, "beta": 109.67}, "sites": [["La", "2e", 0.0406, 0.25, 0.4157], ["La", "2e", 0.2621, 0.25, 0.0033], ["La", "2e", 0.3515, 0.25, 0.3486], ["La", "2e", 0.4205, 0.25, 0.6402], ["La", "2e", 0.6425, 0.25, 0.1889], ["La", "2e", 0.8301, 0.25, 0.83], ["Mg", "2e", 0.1041, 0.25, 0.7191], ["Mg", "2e", 0.7324, 0.25, 0.5205], ["Mg", "2e", 0.9656, 0.25, 0.1272], ["Zn", "2e", 0.5421, 0.25, 0.9156]], "relaxed_in": "r²SCAN", "starting_structure": "a calculated one from the Alexandria database"}, "values": {"mean_charges_e": {"La": 0.46, "Mg": -0.46, "Zn": -1.37}, "charges_of_unlike_sites_e": {"La1": 0.37, "La2": 0.84, "La3": -0.17, "La4": 0.37, "La5": 0.84, "La6": 0.52, "Mg1": -0.59, "Mg2": -0.27, "Mg3": -0.54}, "mean_basin_volumes_Å3": {"La": 33.1, "Mg": 28.0, "Zn": 30.8}}, "ground_state": {"method": "r²SCAN", "program": "our DFT code", "energy_above_hull_meV_per_atom": 34, "magnetic_order": "ferromagnetic", "kind_of_order_is_decided_in_this_method": false}, "notes_on_the_results": {"notes": ["The remaining notes are on the crystal's structure and ground state.", "The magnetic order is undecided, since the lowest states are too close to rank with confidence. DFT often gives a metal weak moments that the real one lacks, so this one's may not be real."]}, "run_times": {"this_property": ["Our DFT code, r²SCAN single point with Bader charges (20 atoms, 144 k-points, spin-polarised): 3.0 min on 16 vCPUs (Intel Xeon)."]}}